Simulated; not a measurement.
{"formula": "ZrVMn4", "space_group": "R3m", "property": "Bader charges", "method": {"name": "r²SCAN, with Bader's analysis of the density", "program": "our DFT code", "known_error": "In our tests on over 100 crystals, our DFT code's and VASP's mean charges of an element differed by 0.01 e in the median, and by about 0.3 e at most, in perchlorates, where our DFT code's match a calculation with all the electrons."}, "notes": ["Sites are numbered by element in the order of the structure's list, and are given only where an element's atoms differ by 0.05 e or more.", "A Bader charge is not an oxidation state: in a salt it's usually smaller, and in an alloy it also counts how the atoms share the space.", "Our own script averages the atoms' charges, and gives any maximum of the density on a bond between two like atoms of a non-metal or metalloid to those atoms.", "Electrons between the atoms, as in an electride, count as an atom's unless the density has a maximum there.", "The remaining notes are on the crystal's structure and ground state.", "r²SCAN can give a metal moments that are too large, or that the real one lacks, and can choose the wrong order.", "r²SCAN's large moments on Mn made several metals' volumes over 5% too large in our tests."], "caution": "The crystal's structure or ground state is in some doubt; see the notes after the results.", "values": {"mean_charges_e": {"Zr": 1.3, "V": 0.58, "Mn": -0.47}, "charges_of_unlike_sites_e": {"Mn1": -0.52, "Mn2": -0.45}, "mean_basin_volumes_Å3": {"Zr": 15.1, "V": 14.2, "Mn": 15.6}}, "structure": {"cell": {"a": 5.162, "c": 11.908}, "sites": [["Zr", "3a", 0, 0, 0], ["V", "3a", 0, 0, 0.2552], ["Mn", "3a", 0, 0, 0.6282], ["Mn", "9b", 0.1668, 0.8332, 0.4617]], "relaxed_in": "r²SCAN", "starting_structure": "a calculated one from the Alexandria database"}, "ground_state": {"method": "r²SCAN", "program": "our DFT code", "energy_above_hull_meV_per_atom": 141, "magnetic_order": "ferrimagnetic"}, "notes_on_the_results": {"notes": ["The remaining notes are on the crystal's structure and ground state.", "The crystal's relaxation began in space group F-43m with 6 atoms in the primitive cell, and didn't keep that symmetry.", "Against the structure on which the magnetic orders were first compared, the lowest one's relaxation strains the crystal by up to 4.1%."]}, "run_times": {"this_property": ["Our DFT code, r²SCAN single point with Bader charges (6 atoms, 1,024 k-points, spin-polarised): 2.4 min on 4 vCPUs (Intel Xeon)."]}}